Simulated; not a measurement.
{"formula": "U3Sb4", "space_group": "I-43d", "property": "magnetic ground state among collinear orders", "method": {"name": "r²SCAN+rVV10", "program": "dft", "known_error": "On compounds of Ce, Yb and the actinides in our tests, it told rightly whether a magnet has a net moment or is an antiferromagnet in 29 of 41, and gave moments to 30 of 43 that have no magnetic order."}, "notes": ["The moments are spins alone, and a site's is that within a sphere whose radius is about 0.4 of its atom's shortest bond.", "The values with spin–orbit coupling rest on a further run, with no atom moved and the spins started along c. All the others leave it out. A small change in an actinide's spin doesn't show that the coupling matters little.", "The polarisation is averaged over about 0.1 eV.", "A partly filled 5f shell has several states in r²SCAN, and a calculation can end in one that is up to 0.1 eV per atom above the lowest, with another gap and another ranking of the magnetic orders. In our tests, r²SCAN's volumes for metals with moments on uranium ran from 4% too small to 7% too large.", "The moments on uranium are the spins alone, without the orbital moment, which opposes the spin and is usually as large or larger. The real moments on uranium, and their order, may be quite different, and in many such metals they vanish.", "The fillings of the 5f orbitals in these states weren't compared, so some of the difference between them may not be a coupling of the spins.", "DFT can miss strong correlation in the 5f bands of uranium, so the real states at the Fermi level may be quite different.", "r²SCAN+rVV10 can give a metal moments that are too large, or that the real one lacks, and can choose the wrong order."], "caution": "Some of these results are doubtful; see the notes after them.", "structure": {"cell": {"a": 9.207}, "sites": [["U", "12a", 0.375, 0, 0.25], ["Sb", "16c", 0.079, 0.079, 0.079]], "relaxed_in": "r²SCAN+rVV10", "starting_structure": "a measured one from the Crystallography Open Database"}, "values": {"magnetic_order": "ferrimagnetic", "kind_of_order_is_decided_in_this_method": true, "net_moment_μB_per_formula_unit": 2.36, "magnetisation_T": 0.14, "site_moments_μB": {"U": [2.38, -2.43], "Sb": -0.04}, "spin_polarisation_at_fermi_level_percent": 5, "with_spin_orbit": {"sizes_of_spin_moments_μB": {"U": 2.2}, "net_spin_moment_μB_per_formula_unit": 2.23}, "without_it_on_the_same_k_points": {"sizes_of_spin_moments_μB": {"U": 2.39}, "net_spin_moment_μB_per_formula_unit": 2.36}, "list_of_orders": [{"order": "the ground state's order (spins opposed in 2/3 of the U–U pairs at 4.30 Å and none at 5.14 Å)", "energy_meV_per_magnetic_atom": -17.2}, {"order": "spins opposed in 2/3 of the U–U pairs at 4.30 Å and 1/3 at 5.14 Å", "energy_meV_per_magnetic_atom": -10.1}, {"order": "spins opposed in half of the U–U pairs at 4.30 Å and 2/3 at 5.14 Å", "energy_meV_per_magnetic_atom": -0.6}, {"order": "parallel spins", "energy_meV_per_magnetic_atom": 0}]}, "measured": ["The measured magnetic order is ferromagnetic (quoted by Wiśniewski and Henkie, Materials Science-Poland, 2007).", "A real order can be non-collinear, or repeat over a longer distance than any of the few arrangements that are calculated.", "Measured: saturation moment per atom 0.686 μB (Th3P4 type).", "Measured: saturation moment per atom 0.669 μB (Th3P4 type)."], "ground_state": {"method": "r²SCAN+rVV10", "program": "dft", "energy_above_hull_meV_per_atom": 29}, "notes_on_the_results": {"notes": ["By their coarse meshes of k-points, the list's energies can be several meV off.", "Spins are opposed in 2/3 of the U–U pairs at 4.31 Å and in none at 5.15 Å.", "This is the lowest state found from nine collinear starts. The list's distances and energies, per U, are from rougher runs with fewer k-points, on the structure relaxed from parallel spins. With the two compared states relaxed and with the full k-points, this state lies 23 meV per U below parallel spins. The list leaves out further states, from +4.2 up.", "In its magnetic order, a distortion strains the crystal by up to 0.3% and shifts atoms by up to 0.03 Å, which is averaged out in the structure that is given."]}}